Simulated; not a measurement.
{"film": "NiAl", "face": "NiAl(110)", "precursor": "NiCl2", "co_reactants": ["Al(CH3CH(CH2)CH3)3"], "abbreviations": {"CH3CH(CH2)CH3": "isobutyl, C4H9"}, "about": "A calculated cycle of thermal atomic layer deposition (ALD), in growth on one face of the film itself, so it says nothing of nucleation on another material. Its values are calculated, and use a measurement only where they say so. The precursor and the process may never have been tried, and volatility wasn't calculated. * marks an adsorbed species, (g) a gas and (s) a solid. Formulas show which atoms are joined, and no multiple bonds.", "caveat": "In rev-vdW-DF2's tests of this slab with Cl, CO and an adatom, a finer k-mesh than the energies' moved an energy of adsorption by up to 0.02 eV (1.2%), a wider cell (where the site was the same) by 0.01 eV (1.1%), and more held layers by 0.04 eV (2.9%), where the percentages are of those energies' mean size.", "series": ["Thermal ALD on NiAl(110) with Al(CH3CH(CH2)CH3)3, in which the metal's precursor changes", "Thermal ALD on NiAl(110) from NiCl2, in which the co-reactant changes", "Thermal ALD from NiCl2 and Al(CH3CH(CH2)CH3)3, in which the film or its face changes"], "conditions": "NiCl2 at 10 Pa for 2 s, then Al(CH3CH(CH2)CH3)3 at 100 Pa for 10 s, each followed by 5 s in vacuum. Single NiCl2 units are in equilibrium with larger molecules, which are taken to land as such units with no barrier.", "method": {"slab": "The slab was cut from the crystal at rev-vdW-DF2's lattice (a = 2.881 Å), and is 6.2 Å thick, with its lowest 50% of atoms held and Al and Ni outermost. In rev-vdW-DF2 it had the lowest surface energy of 8 endings of 5 low-index faces that aren't polar, each in its smallest cell, at chemical potentials midway between those of the film's equilibria with its two neighbouring solids.", "dft": "Plane-wave PAW DFT in our DFT code. Each adsorbed fragment and each step was calculated alone on a slab about 11 to 14 Å wide. Learned potentials proposed poses and paths, and rev-vdW-DF2 gave the structures and the adsorbates' harmonic vibrations. r²SCAN+rVV10, optB88-vdW and RPBE are single points on those. optB88-vdW is close kin to rev-vdW-DF2, so their agreement shows little. RPBE has no dispersion, and can leave a molecule unbound on those structures, which acts as a false barrier to its landing, so its kinetics means little for bulky precursors.", "network": "The steps were listed by rule: the loss of each ligand, the scissions of small fragments, chosen transfers of H and of ligands, and the ways to volatile products. A step outside that list may be faster. A metal complex or silane that any of our cycles doses is taken only in the pose in which it lands, even where a step makes it on the face. Some have a form that is lower by 0.2 to about 2 eV, so such a step can be far too slow. A larger ligand breaks down only by the one or two routes that a rough search with the learned potential PET-MAD found easiest, and takes H in one order. That choice matters: for one Ru precursor, adding other cycles' carbon fragments cut the growth 7 to 600 times, and the precursor's own deposition thousands of times. The co-reactant by itself runs on all this cycle's steps, which depend on the precursor's ligands, so its own deposit, and whether growth counts as self-limited, can differ greatly between cycles on one face.", "rates": "Harmonic transition-state theory, on the adsorbates' own modes less a saddle's lowest, with those under 50 cm⁻¹ raised to that, and ideal gases with their full entropy. There's no tunnelling, and equivalent paths count once. Diffusion and a molecule's landing in its adsorbed state are assumed to have no barrier. An atom joins or leaves a solid, with no barrier, as a bare adatom. On a flat face a lone one usually lies well above the solid, so the last ligand may leave more easily at a real step or island. A metal atom can also do so with one of the face's O, as at a kink, and in a further run with one halogen. Either can give etching, which may or may not be real. Where DFT's layers of a compound film's own elements, or of Al or Zn, gather into islands, atoms also pass straight between those and the solids, which can speed etching as well as growth, though a step's values are a lone adatom's. Other atoms first have to leave theirs.", "simulation": "Our own mean-field rate equations, with 15 sites a nm² and nothing fitted to measurements, ran from the clean face for up to 100 cycles. Residues can go on building up for thousands, so even a growth that isn't marked as still changing may later fall, or stop. By-products never return, one with a metal, Si or B but no C or H leaves no faster than its vapour pressure in that functional allows (where it isn't also a reactant, and the calculated solids and 100 Pa of O2 can make it up; RPBE's is often many powers of ten above the others', and can give false etching), and the face keeps its structure. In a cycle, residues stay on top and block the face, and a solid that their chemical potentials favour is only noted. The precursor was also run by itself, on the steps that all its cycles on this face share, and once more with its metal's carbides, nitrides, oxides and phosphides free to grow and one atomic layer of the film within reach. Any carbon of its own can also become graphite, with no barrier, in a third such run, and in no other. In those three its own O, and its N except on a nitride, are crowded as its other fragments are. No other solid has a surface of its own, so the model can miss the growth of an oxide that ends a real window. The cycles ended sooner only where they repeated exactly, or were very slow to integrate. Any others are marked as still changing if their deposit varied by over 5% plus 0.005 atoms a nm² in the last 30, unless they swing. A swing's mean can depend on the time steps. The metal and each calculated compound of the film's two elements can grow, with no barrier to nucleation or to mixing, though a bare metal atom reaches a compound only through its pure solid, and one atomic layer of the earlier film can react in each cycle, or in the whole of a reactant's run by itself. Many windows rest on that depth. Bare foreign adatoms that are under 1e-20 a site name no solid, unless the face also holds islands of them, or bare carbon chains.", "crowding": "A fragment's binding weakens as in DFT's layers of it, or of one with the same two or more atoms other than H, and steeply beyond the densest, which a small cell can make too sharp for a large ligand. Any other, and NH3, is raised by the layer's spreading pressure times its van der Waals footprint, and if it's volatile by at most its binding. Any attraction in DFT's layers is left out, unless single atoms gather into islands. A gas with a calculated vapour pressure counts as volatile above 1e-4 Pa, a sharp switch that can itself start or stop the growth. Only this cycle's own layers lend their curves, so another cycle on this face may crowd the same fragment differently. A molecule that may lie on top of the layer takes almost no room, so one that evaporates slowly can pile up past a layer. A metal complex's saddle is raised as its reactants are, and any other by the mean of its two sides. There are no hydrogen bonds between unlike species, so NH3 and H2O are hindered too much. In 5678 of our rev-vdW-DF2 calculations of a fragment or a saddle in a layer of another, made after this rule was chosen, the mean rise was 0.52 eV, and 0.80 eV by this rule, whose mean error was 0.50 eV (77% of the rises' mean size). 40% of those layers were of O, CO, Cl or F, and 75% on pure metals. A full layer can jam, since a step's products need their whole size in it, which can give a false lack of growth. Growth can be very sensitive to those sizes: making one residue 7% smaller cut one cycle's a hundredfold, and giving fragments that differ only in H their own sizes, in place of one, moved some onsets by over 200 K, in several functionals alike. The model also assumes that H crowds only H, that bare metal atoms crowd only each other, that a co-reactant's own O, N, halogen, Si, B, Al or Zn species crowd only each other (but for O beside a halide or oxide precursor), and that all the rest crowd each other. In DFT's layers those groups do crowd each other. The assumption stands in for a real layer's defects and for reactions on top of it, so the groups' amounts can add up to more than a real face holds. One further run has a single group. Where a layer was calculated in two cells, and its lone fragment binds more strongly in the wider one than in the narrower, that gain is left out, as is any smaller repulsion."}, "checks_against_measurements": ["This model missed our pass mark against published processes (70% of each outcome right, and temperatures within 50 K, better than guessing their median and 75% in order). So did an earlier version, whose cases guided its changes. It ran at its own doses, on flat faces, and is fitted to no case, but wasn't built blind to any. Growth counted, self-limited or not, at any temperature that the paper tried, unless one foreign solid stayed favoured. The figures are rev-vdW-DF2's. Its new cases are too few for a pass. Of 6 processes that grew the metal, it grew it in 3, but all of those are just old cases with one more dose. In 6 that grew an oxide or a nitride, it grew no metal, but nothing else either. For 7 precursors, its temperatures of decomposition were a mean 219 K from the published ones (42% of the absolute temperature; +162 K with its sign), or 120 K (23%; +40 K) if their carbon can become graphite, against 85 K for guessing their median. Many of the published ones are only upper bounds, and one is disputed. On the old cases, which are no test of the changes, it grew the metal in 19 of the 24 that did (RPBE in 4, and rev-vdW-DF2 in 2 if every adsorbate crowds every other), and wrongly in 3 of the 11 that didn't. It was off by 78 K (16%; +58 K) in 18 lowest reported temperatures of growth, against 47 K for guessing, and by 267 K (50%; +255 K) in 8 of decomposition, or 126 K (24%; +37 K) with graphite, against 86 K. Temperatures outside 50 to 650 °C count as those ends, and without graphite 9 of the 15 precursors didn't decompose below 650 °C. Most of the processes that grew the metal burn the ligands of Ru, Rh or Ir, and none confirms the model's growth from a chloride, or of a silicide or an aluminide.", "Against the tabulated enthalpies of 26 whole reactions of 12 precursors (halides, carbonyls and RuO₄), for each molecule of precursor, the mean absolute error was 1.57 eV (47% of the mean size) in rev-vdW-DF2, 1.59 (47%) in r²SCAN+rVV10, 1.94 (57%) in optB88-vdW and 1.76 (52%) in RPBE. Every one was too far uphill in every method, so the methods' spread doesn't show this error. VASP repeated three of them in all but RPBE, and was a further 0.05 to 0.36 eV uphill (2% to 13% of the error). In rev-vdW-DF2, 93 differences between them of over 0.3 eV (5.1 on average) were 15% off, and 95% had the right sign. So rev-vdW-DF2 missed our pass mark (0.5 eV and 15%). For 3 that burn two precursors' ligands, the mean absolute error was 5.53 eV (8.9% of the mean size) in rev-vdW-DF2, 4.46 (7.1%) in r²SCAN+rVV10, 5.67 (9.1%) in optB88-vdW and 4.88 (7.8%) in RPBE. So rev-vdW-DF2 missed our pass mark (the same).", "Against 15 barriers of small molecules on Ru, Rh, Ir and NiAl, derived from measurements (three are those of functionals that match molecular beams, one of them RPBE), the mean absolute error was 0.41 eV (46% of the mean size) in rev-vdW-DF2, 0.50 (55%) in r²SCAN+rVV10, 0.35 (39%) in optB88-vdW and 0.16 (18%) in RPBE. On average rev-vdW-DF2 put the 7 from the gas 0.56 eV (77%) too low, the 5 splittings on the surface 0.29 eV (31%) too low and the 3 recombinations 0.28 eV (22%) too high. In rev-vdW-DF2, 29 differences between them of over 0.2 eV (0.87 on average) were 58% off, and 86% had the right sign. So rev-vdW-DF2 missed our pass mark (0.2 eV and 25%, with differences under 50% off and 85% right in sign). RPBE met it. Trends between faces are barely tested. No measured case had a halogen, a precursor or a large ligand, or was on Mo or a silicide.", "Against 9 binding energies of H, O and small molecules on Ru, Rh and Ir, derived from measurements, the mean absolute error was 0.33 eV (29% of the mean size) in rev-vdW-DF2, 0.49 (43%) in r²SCAN+rVV10, 0.33 (29%) in optB88-vdW and 0.29 (25%) in RPBE. In rev-vdW-DF2, all of them were too strong. RPBE's error is mostly that of NH₃ and two alkanes, which it binds too weakly or not at all. In rev-vdW-DF2, 7 differences between them of over 0.2 eV (0.61 on average) were 25% off, and 100% had the right sign. So rev-vdW-DF2 missed our pass mark (0.2 eV and 25%, with differences under 50% off and 85% right in sign). Trends between faces are barely tested. No measured case had a halogen, a precursor or a large ligand, or was on Mo or a compound."], "this_network": {"fragments": 56, "steps": {"with a saddle": 74, "with no saddle on their lowest proposed path": 1, "with an estimated top": 4, "dropped, since a fragment of theirs falls apart by itself": 1}, "layers": 11}, "how_steps_are_given": "Each functional's list is the reaction energy and the barrier (electronic, in eV), and log10 of the rate constant per second at 200, 300 and 400 °C. All are for the bare face, and count from reactants that lie apart, so crowding changes them. A rate is the constant times each reactant's coverage, and a landing's is for one site at its dose's pressure. The bonds and the prefactor are rev-vdW-DF2's, and the prefactor goes with the electronic barrier at 300 °C. The lists of fastest steps rank only scissions, chosen transfers and desorption, and not additions or most other reverse steps, which may be faster.", "cycle": {"simulation": "rev-vdW-DF2's at 150 °C", "outcome": "self-limited growth, off the film's composition, with solid C favoured", "its last cycle's balance for each Ni atom, to two figures, without traces but with side reactions, which an endless supply of gas can make huge": "1.4 Al(CH3CH(CH2)CH3)3(g) + 0.47 [NiCl2]2(g) + 0.06 NiCl2(g) → Ni(s) + 0.75 Al(CH3CH(CH2)CH3)2Cl(g) + 0.59 Al(CH3CH(CH2)CH3)Cl2(g) + 1.9 CH3C(CH2)CH3(g) + 0.98 H2(g) + 0.056 HCl(g)", "route": "One closed route along that cycle's net flows, for one unit of Ni. Others run beside it, so its net reaction needn't be the balance.", "net": {"reaction": "Al(CH3CH(CH2)CH3)3(g) + 1/2 [NiCl2]2(g) → Ni(s) + Al(CH3CH(CH2)CH3)Cl2(g) + 2 CH3C(CH2)CH3(g) + H2(g)", "electronic energy, and free energy at 200, 300 and 400 °C with each gas at 1 bar, in eV": {"rev-vdW-DF2": [-1.72, -3.67, -4.02, -4.36], "r²SCAN+rVV10": [-1.24, -3.19, -3.54, -3.89], "optB88-vdW": [-1.65, -3.61, -3.95, -4.3], "RPBE": [-1.87, -3.82, -4.17, -4.52]}, "agreement": "The functionals agree on the sign at 300 °C, where they differ by up to 0.63 eV, or 16% of its mean size.", "by_other_methods": {"about": "Enthalpy at 298 K, partly from measurement. The gases and the solid's free atoms are in each method, in Gaussians, with rev-vdW-DF2's vibrations. The atoms condense by their elements' measured enthalpies of sublimation (CRC Handbook, 2000), and a compound forms from its elements in rev-vdW-DF2. It has no spin–orbit coupling, whose lowering of a heavy atom would put deposition further downhill. No rate or simulation uses it. Against the tabulated enthalpies of 12 reductions of gaseous halides and oxides by H₂, the mean absolute error was 0.46 eV (20% of the mean size) in ωB97M-V, 0.55 (23%) in ωB97M(2) and 0.35 (15%) in CCSD(T). So ωB97M-V missed our pass mark (0.5 eV and 15%). On the 26 reactions by which the slabs' methods were checked, the mean absolute error was 0.72 eV (21% of the mean size) in ωB97M-V, 0.85 (25%) in ωB97M(2) and 0.32 (9.4%) in CCSD(T). On the 3 that burn ligands, the mean absolute error was 1.68 eV (2.7% of the mean size) in ωB97M-V, 1.68 (2.7%) in ωB97M(2) and 0.32 (2.1%) in CCSD(T) (on the 1 that gave a value). No scored case had Rh or Ir. The double hybrid ωB97M(2) can break down on Ni and Co complexes: it gives 4.0 eV for Ni(CO)4 → Ni + 4 CO, over twice CCSD(T)'s 1.9. No scored case had Co.", "enthalpy_at_25_°C_eV": {"ωB97M-V": -1.48, "ωB97M(2)": -1.27}}}, "doses": [{"dose": "NiCl2", "sum": "Al(CH3CH(CH2)CH3)* + 1/2 [NiCl2]2(g) → Ni(s) + Al(CH3CH(CH2)CH3)Cl2(g)", "steps": [{"step": "[NiCl2]2(g) → 2 NiCl2*", "times": "1/2", "rev-vdW-DF2": [-5.11, 0.0, 3.5, 2.4, 1.1], "r²SCAN+rVV10": [0.0], "optB88-vdW": [-5.13, 0.0, 3.4, 2.2, 0.9], "RPBE": [-3.34, 0.0, 0.0, -1.1, -2.0]}, {"step": "NiCl2* → NiCl* + Cl*", "rev-vdW-DF2": [0.14, 0.23, 9.8, 10.2, 10.5], "r²SCAN+rVV10": [0.11, 0.2, 10.1, 10.4, 10.7], "optB88-vdW": [0.15, 0.23, 9.8, 10.2, 10.5], "RPBE": [0.25, 0.37, 8.3, 9.0, 9.5], "bonds_at_the_saddle": "Ni–Cl 2.93 Å", "log10_prefactor": 12.2}, {"step": "NiCl* → Ni* + Cl*", "rev-vdW-DF2": [0.4, 0.44, 8.0, 8.8, 9.4], "r²SCAN+rVV10": [0.41, 0.49, 7.5, 8.4, 9.0], "optB88-vdW": [0.44, 8.0, 8.8, 9.4], "RPBE": [0.51, 0.51, 7.4, 8.3, 9.0], "bonds_at_the_saddle": "Ni–Cl 3.06 Å", "log10_prefactor": 12.7}, {"step": "Al(CH3CH(CH2)CH3)* + Cl* → Al(CH3CH(CH2)CH3)Cl*", "note": "Its lowest proposed path had no saddle. Any further barrier is the height of a pose on that path over the lowest one.", "rev-vdW-DF2": [-0.43, 0.0, 13.0, 13.1, 13.1], "r²SCAN+rVV10": [-0.33, 0.02, 13.0, 13.1, 13.1], "optB88-vdW": [-0.49, 0.0, 13.0, 13.1, 13.1], "RPBE": [-0.43, 0.04, 12.8, 13.0, 13.1], "log10_prefactor": 13.1}, {"step": "Al(CH3CH(CH2)CH3)Cl* + Cl* → Al(CH3CH(CH2)CH3)Cl2*", "rev-vdW-DF2": [-0.36, 0.07, 11.5, 11.7, 11.8], "r²SCAN+rVV10": [-0.26, 0.15, 10.8, 11.0, 11.2], "optB88-vdW": [-0.44, 0.05, 11.8, 11.9, 11.9], "RPBE": [-0.3, 0.1, 11.2, 11.4, 11.6], "bonds_at_the_saddle": "Al–Cl 2.69 Å", "log10_prefactor": 12.3}, {"step": "Al(CH3CH(CH2)CH3)Cl2* → Al(CH3CH(CH2)CH3)Cl2(g)", "rev-vdW-DF2": [1.78, 1.78, -0.4, 2.8, 5.0], "r²SCAN+rVV10": [1.92, 1.92, -1.9, 1.6, 4.0], "optB88-vdW": [1.86, 1.86, -1.3, 2.1, 4.4], "RPBE": [0.43, 0.43, 13.0, 13.1, 13.1], "log10_prefactor": 18.4}, {"step": "Ni* → Ni(s)", "reaction_energy_eV": {"rev-vdW-DF2": -0.96, "r²SCAN+rVV10": -1.2, "optB88-vdW": -0.92, "RPBE": -0.87}}]}, {"dose": "Al(CH3CH(CH2)CH3)3", "sum": "Al(CH3CH(CH2)CH3)3(g) → Al(CH3CH(CH2)CH3)* + 2 CH3C(CH2)CH3(g) + H2(g)", "steps": [{"step": "Al(CH3CH(CH2)CH3)3(g) → Al(CH3CH(CH2)CH3)3*", "rev-vdW-DF2": [-1.25, 0.0, 4.8, 4.7, 4.7], "r²SCAN+rVV10": [-1.38, 0.0, 4.8, 4.7, 4.7], "optB88-vdW": [-1.36, 0.0, 4.8, 4.7, 4.7], "RPBE": [0.62, 0.62, -8.0, -6.7, -5.7]}, {"step": "Al(CH3CH(CH2)CH3)3* → Al(CH3CH(CH2)CH3)2* + CH3CH(CH2)CH3*", "rev-vdW-DF2": [-0.3, 0.08, 11.7, 11.8, 11.9], "r²SCAN+rVV10": [-0.39, 0.05, 12.0, 12.1, 12.1], "optB88-vdW": [-0.25, 0.13, 11.2, 11.4, 11.5], "RPBE": [-0.35, 0.24, 10.0, 10.4, 10.7], "bonds_at_the_saddle": "Al–C 2.82 Å", "log10_prefactor": 12.5}, {"step": "Al(CH3CH(CH2)CH3)2* → Al(CH3CH(CH2)CH3)* + CH3CH(CH2)CH3*", "rev-vdW-DF2": [0.37, 0.48, 6.7, 7.6, 8.2], "r²SCAN+rVV10": [0.24, 0.39, 7.7, 8.4, 8.9], "optB88-vdW": [0.46, 0.54, 6.1, 7.1, 7.8], "RPBE": [0.24, 0.57, 5.9, 6.9, 7.6], "bonds_at_the_saddle": "Al–C 3.13 Å", "log10_prefactor": 11.8}, {"step": "CH3CH(CH2)CH3* → CH3C(CH2)CH3* + H*", "times": "2", "rev-vdW-DF2": [-0.07, 0.66, 7.2, 8.3, 9.0], "r²SCAN+rVV10": [-0.09, 0.73, 6.5, 7.6, 8.5], "optB88-vdW": [-0.07, 0.66, 7.2, 8.2, 8.9], "RPBE": [-0.14, 0.74, 6.3, 7.5, 8.3], "bonds_at_the_saddle": "C–H 1.66 Å", "log10_prefactor": 14.0}, {"step": "CH3C(CH2)CH3* → CH3C(CH2)CH3(g)", "times": "2", "rev-vdW-DF2": [0.49, 0.49, 11.0, 11.7, 12.2], "r²SCAN+rVV10": [0.55, 0.55, 10.4, 11.2, 11.8], "optB88-vdW": [0.57, 0.57, 10.2, 11.1, 11.7], "RPBE": [-0.18, 0.0, 13.0, 13.1, 13.1], "log10_prefactor": 16.1}, {"step": "2 H* → H2*", "note": "Its top is the highest of several saddles.", "rev-vdW-DF2": [0.57, 0.78, 5.4, 6.9, 7.9], "r²SCAN+rVV10": [0.86, 0.87, 4.4, 6.1, 7.3], "optB88-vdW": [0.44, 0.78, 5.5, 7.0, 8.0], "RPBE": [0.36, 0.74, 5.8, 7.3, 8.3], "bonds_at_the_saddle": "H–H 1.26 Å", "log10_prefactor": 13.8}, {"step": "H2* → H2(g)", "rev-vdW-DF2": [0.04, 0.04, 11.8, 11.7, 11.6], "r²SCAN+rVV10": [0.04, 0.04, 11.8, 11.7, 11.6], "optB88-vdW": [0.05, 0.05, 11.6, 11.6, 11.5], "RPBE": [-0.01, 0.0, 12.3, 12.1, 11.9], "log10_prefactor": 12.0}]}]}, "competing_reactions": {"fastest_steps_of_each_reactant_and_ligand": {"NiCl2*": [{"step": "NiCl2* + Al* → AlCl* + NiCl*", "rev-vdW-DF2": [-0.94, 0.08, 11.6, 11.8, 11.9], "r²SCAN+rVV10": [-1.09, 0.04, 12.0, 12.1, 12.1], "optB88-vdW": [-0.95, 0.1, 11.5, 11.6, 11.8], "RPBE": [-1.18, 0.12, 11.1, 11.4, 11.5], "bonds_at_the_saddle": "Ni–Cl 2.19 Å, Cl–Al 3.24 Å", "log10_prefactor": 12.5}, {"step": "NiCl2* → NiCl* + Cl*", "values": "as above"}, {"step": "Al(CH3CH(CH2)CH3)2* + NiCl2* → Al(CH3CH(CH2)CH3)2Cl* + NiCl*", "rev-vdW-DF2": [-0.04, 7.7, 8.5, 9.1], "r²SCAN+rVV10": [0.04, 0.38, 8.2, 8.9, 9.4], "optB88-vdW": [-0.1, 0.4, 7.9, 8.7, 9.2], "RPBE": [0.07, 0.59, 5.9, 7.1, 7.8], "bonds_at_the_saddle": "Ni–Cl 3.04 Å, Al–Cl 3.60 Å", "log10_prefactor": 12.3}, {"step": "NiCl2* → NiCl2(g)", "rev-vdW-DF2": [3.1, 3.1, -15.6, -10.0, -6.1], "r²SCAN+rVV10": [2.76, 2.76, -12.1, -7.1], "optB88-vdW": [3.09, 3.09, -15.6, -10.0, -6.1], "RPBE": [2.0, 2.0, -4.0, -0.4, 2.1], "log10_prefactor": 17.2}], "Al(CH3CH(CH2)CH3)3*": [{"step": "Al(CH3CH(CH2)CH3)3* → Al(CH3CH(CH2)CH3)2* + CH3CH(CH2)CH3*", "values": "as above"}, {"step": "Al(CH3CH(CH2)CH3)3* → Al(CH3CH(CH2)CH3)3(g)", "rev-vdW-DF2": [1.25, 1.25, 5.8, 8.0, 9.6], "r²SCAN+rVV10": [1.38, 1.38, 4.4, 6.9, 8.6], "optB88-vdW": [1.36, 1.36, 4.6, 7.0, 8.7], "RPBE": [-0.62, 0.0, 13.0, 13.1, 13.1], "log10_prefactor": 19.0}, {"step": "Al(CH3CH(CH2)CH3)3* + NiCl2* → Al(CH3CH(CH2)CH3)3Cl* + NiCl*", "note": "Its top is the highest of several saddles.", "rev-vdW-DF2": [0.2, 0.75, 4.8, 6.2, 7.2], "r²SCAN+rVV10": [0.32, 0.75, 4.8, 6.2, 7.2], "optB88-vdW": [0.05, 0.59, 6.6, 7.7, 8.4], "RPBE": [0.18, 0.65, 5.9, 7.1, 8.0], "bonds_at_the_saddle": "Ni–Cl 3.11 Å, Al–Cl 3.32 Å", "log10_prefactor": 12.8}], "CH3CH(CH2)CH3*": [{"step": "CH3CH(CH2)CH3* → CH3C(CH2)CH3* + H*", "values": "as above"}, {"step": "CH3CH(CH2)CH3* → CH3CH(CH)CH3* + H*", "rev-vdW-DF2": [0.29, 0.74, 6.2, 7.4, 8.2], "r²SCAN+rVV10": [0.16, 0.68, 6.9, 8.0, 8.7], "optB88-vdW": [0.38, 0.83, 5.2, 6.6, 7.5], "RPBE": [0.46, 0.9, 4.5, 6.0, 7.0], "bonds_at_the_saddle": "C–H 1.82 Å", "log10_prefactor": 13.9}]}, "the_precursor_alone": {"about": "One dose and purge of the precursor on the clean face at 400 °C, in rev-vdW-DF2's simulation.", "gases_given_off_less_taken_up_per_nm2": {"NiCl2(g)": -9.7, "AlCl3(g)": 3.2, "Cl2(g)": 0.91, "[NiCl2]2(g)": -0.03}, "left_on_each_nm2": {"Cl*": 8.1, "Ni*": 1.6}, "doubt": "For its gases to leave at 400 °C, the model's crowding has to weaken their binding: Cl2's by at least 1.6 eV. On a real face they may stay, or react in another way.", "one_of_its_routes": "NiCl2(g) → Ni(s) + 2 Cl*", "steps": [{"step": "NiCl2(g) → NiCl2*", "rev-vdW-DF2": [-3.1, 0.0, 3.4, 3.8, 3.8], "r²SCAN+rVV10": [-2.76, 0.0, 3.2, 3.8, 3.8], "optB88-vdW": [-3.09, 0.0, 3.5, 3.8, 3.8], "RPBE": [-2.0, 0.0, 3.9, 3.8, 3.8]}, {"step": "NiCl2* → NiCl* + Cl*", "values": "as above"}, {"step": "NiCl* → Ni* + Cl*", "values": "as above"}, {"step": "Ni* → Ni(s)", "values": "as above"}]}, "by_thermodynamics": {"about": "Each reactant's most favourable overall reaction by itself or with the film, whatever its rate, among the calculated solids and this network's gases, by rev-vdW-DF2's free energy at 300 °C.", "NiCl2": {"reaction": "19/6 NiAl(s) + NiCl2(g) → 5/6 Ni5Al3(s) + 2/3 AlCl3(s)", "electronic energy, and free energy at 200, 300 and 400 °C with each gas at 1 bar, in eV": {"rev-vdW-DF2": [-3.9, -2.82, -2.61, -2.4], "r²SCAN+rVV10": [-3.54, -2.46, -2.25, -2.04], "optB88-vdW": [-4.05, -2.97, -2.76, -2.55], "RPBE": [-2.56, -1.48, -1.27, -1.06]}, "agreement": "The functionals agree on the sign at 300 °C, where they differ by up to 1.49 eV, or 67% of its mean size."}, "Al(CH3CH(CH2)CH3)3": {"reaction": "2 NiAl(s) + Al(CH3CH(CH2)CH3)3(g) → Ni2Al3(s) + 21/4 C(s) + 27/4 CH4(g)", "electronic energy, and free energy at 200, 300 and 400 °C with each gas at 1 bar, in eV": {"rev-vdW-DF2": [-3.13, -6.94, -7.64, -8.32], "r²SCAN+rVV10": [-3.15, -6.96, -7.66, -8.35], "optB88-vdW": [-3.13, -6.94, -7.64, -8.32], "RPBE": [-3.36, -7.17, -7.88, -8.56]}, "agreement": "The functionals agree on the sign at 300 °C, where they differ by up to 0.24 eV, or 3% of its mean size."}}, "decomposition_in_the_gas": {"method": "Single points in Gaussian bases in our DFT code, on PBE0-D3(BJ) structures, for the single steps that a search with the learned potential OrbMol-v2 found likeliest. Saddles have transition-state theory's rates, and bonds that break without one a ceiling, from rejoining at every collision. The rates are for 10 Pa of the vapour in 100 Pa of N2, and are forward ones alone, so less is lost where the products rejoin. Surfaces, chains and routes of several steps aren't counted, and can be far faster. Against 5 measured rates of silanes' and aluminium alkyls' eliminations at high pressure, the rates were off by a mean factor of 18.1 in ωB97M-V, 19.8 in PBE0-D3(BJ) and 86.0 in r²SCAN-D4. As free-energy barriers, in ωB97M-V, 8 differences between them of over 0.2 eV (0.68 on average) were 29% off, and 100% had the right sign. So ωB97M-V missed our pass mark (tenfold, with differences under 50% off and 85% right in sign). No transition metal's rate was checked, nor the slowing at low pressure. These rates aren't in the simulation.", "NiCl2": {"fastest_at_400_°C": "NiCl2 → NiCl + Cl", "doubts": ["These are the rates of the route through single NiCl2 alone, and neither the vapour's rate nor a ceiling on it: at 300 °C it's mostly oligomers, which may decompose far faster by themselves."], "log10 of the calculated channels' forward rate per second at 200, 300 and 400 °C": {"ωB97M-V": [-29.8, -21.9, -16.8], "PBE0-D3(BJ)": [-31.4, -23.2, -17.9], "r²SCAN-D4": [-35.1, -26.2, -20.6], "ωB97M(2)": [-28.6, -20.9, -16.0], "CCSD(T)": [-32.5, -24.1, -18.7]}, "notes_on_the_results": {"doubts": ["The splitting of Ni2Cl4 isn't counted as decomposition. In ωB97M-V, under 0.1% of the formula units in 10 Pa are single NiCl2 at 100 °C, and 96.7% at 400 °C. The total lacks their reactions with each other, and the oligomers' own channels."]}}, "Al(CH3CH(CH2)CH3)3": {"fastest_at_400_°C": "Al(CH3CH(CH2)CH3)3 → AlH(CH3CH(CH2)CH3)2 + CH3C(CH2)CH3", "doubts": ["Some of these results are doubtful; see the notes after them."], "log10 of the calculated channels' forward rate per second at 200, 300 and 400 °C": {"ωB97M-V": [5.1], "PBE0-D3(BJ)": [2.2, 4.3, 5.7], "r²SCAN-D4": [5.4, 6.4], "ωB97M(2)": [1.1, 3.3, 4.9], "CCSD(T)": [1.1, 3.3, 4.9]}, "notes_on_the_results": {"doubts": ["This molecule is one of the check's. At 140 °C and high pressure, ωB97M-V's rate for single molecules is 280 times too fast."]}}}}, "simulated_growth": {"about": "Simulated every 25 °C. Growth is the metal's atoms a nm² in the last cycle, and counts from 0.15. It's unlimited, as in chemical vapour deposition, if it's over 30 or if a dose of the precursor by itself still deposits over a quarter as much after 200 to 1,900 s of it, on the shared steps, which lack any traps or routes that this cycle's add. That deposit may then still be changing, by tenfold or more. What one reactant deposits otherwise is named at about that share, and etching is a net loss of the metal. Such rates assume an endless supply of gas. Self-limited growth needn't be saturated, since the cycle may clear the residues that stop a reactant by itself. A window is where growth is self-limited, the metal's share of the deposit is within 9 at.% of the film's, the precursor doesn't go on depositing with its residues, and no foreign solid is named. One is named only if it's favoured at the end of every dose (in unlimited growth, of the precursor's), among the elements and the incomplete set of compounds, nearly all binary, that were calculated. The face also has to hold over one atom a nm² of each of its foreign elements, even if only in whole ligands, so a solid may be favoured within a window too. Of several, the one that gains most for each of its atoms is named, though another may be more stable. Where the cycles swing, and no solid passes that test in all of them, one that passes it in over half of them is named. Wherever growth passed those tests as self-limited, up to five cycles were also run with the precursor's dose 100 times as long, and likewise with that of any co-reactant with Al or Zn. The precursor's part of a deposit is its metal, and that co-reactant's is all the rest. Unless that part was then under 4.5 atoms a nm², or under 7.5 times the usual growth, whole runs followed with the dose 10 and 100 times as long, and one that swings gives its mean. A rise from one length to the next is steep if each usual dose's length adds over 0.15 atoms a nm², and over a quarter of the usual growth. Growth doesn't count as self-limited where that part passes 45 atoms a nm² (80 for the precursor on a metal, with a co-reactant of Si or B, or with one of Al or Zn where the precursor alone deposits under 0.15) with or after a steep rise, even if it then levels off. Where the hundredfold dose gave under 45, but over 13.5 and over 22.5 times the usual growth, a dose 1,000 times as long was run too, which counts only if its own rise is steep. All those runs start from the clean face, which a longer dose can poison sooner, so a rise can be missed. The amounts are given up to 400 °C, and not for the further runs. All four functionals put every checked deposition from a halide, a carbonyl or RuO4 too far uphill, by about half of its enthalpy's mean size, so a lack of growth, or etching, may be false even where they agree.", "doubt": "For this halide the functionals may err downhill. rev-vdW-DF2's enthalpy of NiCl2(g) → Ni(s) + Cl2(g) at 25 °C is 0.29 eV, 63% under CCSD(T)'s 0.78 (which uses the metal's measured sublimation), and optB88-vdW's is near it. So their growth, above all by the precursor alone, may be false or begin too cold. Any metal from the precursor by itself grows at this compound face's rates, though it would soon cover the face, so such growth may be false. In rev-vdW-DF2 NiCl2's dose is over 10,000 times its vapour pressure at 50 to 275 °C, so it would probably just condense there. The model doesn't let it, so any growth there may be false. At 325 °C in rev-vdW-DF2; 325 °C in optB88-vdW the cycles don't settle, but swing, and their mean is given. Such swings need the model's uniform layer, and may not be real. In rev-vdW-DF2 at 275 to 400 °C a dose converts or removes nearly all of the main solid in the one layer within reach, so with a deeper reach it might go on.", "rev-vdW-DF2": {"outcomes": {"50 to 250 °C": "self-limited growth, off the film's composition, with solid C favoured", "275 °C": "growth, off the film's composition, with solid C favoured; a dose converts or removes nearly all of the main solid within reach, so the amounts may depend on that assumed depth; the co-reactant by itself, from the clean face, goes on depositing its own metal", "300 °C": "growth, with solid C favoured; a dose converts or removes nearly all of the main solid within reach, so the amounts may depend on that assumed depth; the co-reactant by itself, from the clean face, goes on depositing its own metal", "325 °C": "growth, off the film's composition, with solid C favoured; a dose converts or removes nearly all of the main solid within reach, so the amounts may depend on that assumed depth; the co-reactant by itself, from the clean face, goes on depositing its own metal", "350 to 375 °C": "the cycles deposit an excess of the co-reactant's metal, off the film's composition, with solid C favoured; a dose converts or removes nearly all of the main solid within reach, so the amounts may depend on that assumed depth; the co-reactant by itself, from the clean face, goes on depositing its own metal", "400 to 650 °C": "unlimited growth, off the film's composition, with solid C favoured; a dose converts or removes nearly all of the main solid within reach, so the amounts may depend on that assumed depth; the co-reactant by itself, from the clean face, goes on depositing its own metal"}, "°C": [100, 150, 200, 250, 300, 350, 400], "Ni in a cycle": [3.8, 4.6, 5.0, 8.0, 26, 30], "Al in a cycle": [0, 0, 0.038, 0.83, 8.2, 79, 310], "Ni from the precursor alone": [0, 0, 0.011, 0, 0.043, 0.23, 1.2], "atoms from Al(CH3CH(CH2)CH3)3 alone, in one dose after a long exposure of the clean face": [0, 0, 0.021, 0.57, 8.9, 72, 280], "atoms a nm² in a cycle with longer doses of Al(CH3CH(CH2)CH3)3": {"250 °C": {"times as long": [1, 10, 100], "Ni": [5.0, 5.7, 20], "Al": [0.83, 4.8, 46]}}, "still_changing_in_the_last_cycle": "50 °C", "where_the_layer_swings_from_cycle_to_cycle_so_that_the_last_ones'_mean_is_given": "325 °C"}, "r²SCAN+rVV10": {"outcomes": {"50 to 325 °C": "self-limited growth, off the film's composition, with solid C favoured", "350 °C": "self-limited growth, with solid C favoured", "375 °C": "self-limited growth, off the film's composition, with solid C favoured; a dose converts or removes nearly all of the main solid within reach, so the amounts may depend on that assumed depth", "400 to 475 °C": "self-limited growth, off the film's composition, with solid C favoured", "500 °C": "self-limited growth, off the film's composition, with solid C favoured; a dose converts or removes nearly all of the main solid within reach, so the amounts may depend on that assumed depth", "525 to 550 °C": "self-limited growth, off the film's composition, with solid C favoured", "575 to 625 °C": "growth, off the film's composition, with solid C favoured; a dose converts or removes nearly all of the main solid within reach, so the amounts may depend on that assumed depth; the deposit rises steeply with a longer dose of Al(CH3CH(CH2)CH3)3, to several layers", "650 °C": "growth, with solid C favoured; a dose converts or removes nearly all of the main solid within reach, so the amounts may depend on that assumed depth; the deposit rises steeply with a longer dose of Al(CH3CH(CH2)CH3)3, to several layers"}, "°C": [100, 150, 200, 250, 300, 350, 400], "Ni in a cycle": [1.1, 2.0, 3.5, 3.3, 3.4, 5.0, 3.5], "Al in a cycle": [0, 0, 0, 0.02, 0.36, 1.0], "Ni from the precursor alone": [0, 0, 0.022, 0, 0, 0.0058, 0], "where_the_layer_swings_from_cycle_to_cycle_so_that_the_last_ones'_mean_is_given": "525 °C"}, "optB88-vdW": {"outcomes": {"50 to 125 °C": "self-limited growth, off the film's composition, with solid C favoured", "150 °C": "self-limited growth, with solid C favoured; a dose converts or removes nearly all of the main solid within reach, so the amounts may depend on that assumed depth", "175 to 225 °C": "self-limited growth, off the film's composition, with solid C favoured; a dose converts or removes nearly all of the main solid within reach, so the amounts may depend on that assumed depth", "250 °C": "self-limited growth, off the film's composition, with solid C favoured", "275 °C": "growth, off the film's composition, with solid C favoured; the co-reactant by itself, from the clean face, goes on depositing its own metal", "300 °C": "growth, with solid C favoured; a dose converts or removes nearly all of the main solid within reach, so the amounts may depend on that assumed depth; the co-reactant by itself, from the clean face, goes on depositing its own metal", "325 to 350 °C": "growth, off the film's composition, with solid C favoured; a dose converts or removes nearly all of the main solid within reach, so the amounts may depend on that assumed depth; the co-reactant by itself, from the clean face, goes on depositing its own metal", "375 °C": "the cycles deposit an excess of the co-reactant's metal, off the film's composition, with solid C favoured; a dose converts or removes nearly all of the main solid within reach, so the amounts may depend on that assumed depth; the co-reactant by itself, from the clean face, goes on depositing its own metal", "400 to 650 °C": "unlimited growth, off the film's composition, with solid C favoured; a dose converts or removes nearly all of the main solid within reach, so the amounts may depend on that assumed depth; the co-reactant by itself, from the clean face, goes on depositing its own metal"}, "°C": [100, 150, 200, 250, 300, 350, 400], "Ni in a cycle": [1.5, 6.2, 12, 5.6, 6.9, 25, 31], "Al in a cycle": [0, 5.0, 18, 0.54, 6.0, 55, 380], "Ni from the precursor alone": [0, 0.0053, 0, 0, 0.027, 0.13, 0.62], "atoms from Al(CH3CH(CH2)CH3)3 alone, in one dose after a long exposure of the clean face": [0, 0, 0.017, 0.38, 6.2, 63, 380], "still_changing_in_the_last_cycle": "75 to 100 °C", "where_the_layer_swings_from_cycle_to_cycle_so_that_the_last_ones'_mean_is_given": "325 °C"}, "RPBE": {"outcomes": {"50 °C": "no growth of NiAl, with solid AlCl3 favoured", "75 to 625 °C": "no growth of NiAl", "650 °C": "unlimited growth, off the film's composition"}, "°C": [100, 150, 200, 250, 300, 350, 400], "Ni in a cycle": [0, 0, 0, 0, 0, 0.011, 0], "Al in a cycle": [0, 0, 0, 0, 0, -0.011, 0], "Ni from the precursor alone": [0, 0, 0.021, 0, -0.0073, 0, 0], "still_changing_in_the_last_cycle": "200 and 350 °C", "earlier_cycles_that_did_grow_where_the_last_doesn't,_if_ten_or_more": {"400 °C": 11}, "at_400_°C_where_the_cycles_give_no_growth": {"left_on_each_nm2": {"Ni*": 5.0, "Cl*": 0.29}, "most_limiting_step": "2 Cl* → Cl2(g), in the dose and purge of NiCl2. Its barrier on the bare face is 2.96 eV. Made ten times faster both ways, it raises the growth a few cycles later from 0.0011 to 0.011, the most of 3 tried that pile up no residue. Over the last 20 of 200 more cycles the mean growth is 0.011 with that haste, and 0.0011 without."}}, "rev-vdW-DF2, if every adsorbate crowds every other": {"50 °C": "no growth of NiAl, with solid AlCl3 favoured", "75 to 325 °C": "no growth of NiAl", "350 to 400 °C": "self-limited growth, off the film's composition; a dose converts or removes nearly all of the main solid within reach, so the amounts may depend on that assumed depth", "425 to 450 °C": "self-limited growth, off the film's composition, with solid C favoured; a dose converts or removes nearly all of the main solid within reach, so the amounts may depend on that assumed depth", "475 to 550 °C": "unlimited growth, off the film's composition, with solid C favoured; a dose converts or removes nearly all of the main solid within reach, so the amounts may depend on that assumed depth", "575 °C": "unlimited growth, with solid C favoured; a dose converts or removes nearly all of the main solid within reach, so the amounts may depend on that assumed depth", "600 to 650 °C": "unlimited growth, off the film's composition, with solid C favoured"}, "rev-vdW-DF2, if a metal atom can join or leave the film with one halogen, as at a kink": {"50 to 250 °C": "self-limited growth, off the film's composition, with solid C favoured", "275 °C": "growth, off the film's composition, with solid C favoured; a dose converts or removes nearly all of the main solid within reach, so the amounts may depend on that assumed depth; the co-reactant by itself, from the clean face, goes on depositing its own metal", "300 °C": "growth, with solid C favoured; a dose converts or removes nearly all of the main solid within reach, so the amounts may depend on that assumed depth; the co-reactant by itself, from the clean face, goes on depositing its own metal", "325 °C": "growth, off the film's composition, with solid C favoured; a dose converts or removes nearly all of the main solid within reach, so the amounts may depend on that assumed depth; the co-reactant by itself, from the clean face, goes on depositing its own metal", "350 °C": "the cycles deposit an excess of the co-reactant's metal, off the film's composition, with solid C favoured; a dose converts or removes nearly all of the main solid within reach, so the amounts may depend on that assumed depth; the co-reactant by itself, from the clean face, goes on depositing its own metal", "375 to 650 °C": "unlimited growth, off the film's composition, with solid C favoured; a dose converts or removes nearly all of the main solid within reach, so the amounts may depend on that assumed depth; the co-reactant by itself, from the clean face, goes on depositing its own metal"}}, "one_simulated_cycle": {"about": "Cycle 85 of rev-vdW-DF2's simulation at 150 °C, on each nm². Only the largest amounts are given.", "doses": [{"dose": "NiCl2", "gases_given_off_less_taken_up": {"Al(CH3CH(CH2)CH3)Cl2(g)": 2.2, "[NiCl2]2(g)": -1.8, "NiCl2(g)": -0.23, "HCl(g)": 0.21, "Al(CH3CH(CH2)CH3)2Cl(g)": 0.18, "H2(g)": 0.16, "CH3CCH(g)": 0.042}, "left_after_its_purge": {"CH3C(C)CH*": 3.2, "Cl*": 0.95, "Al(CH3CH(CH2)CH3)Cl2*": 0.62, "CH3C(C)CH3*": 0.46, "Ni*": 0.31}, "change_in_solids": {"Ni(s)": 3.8}}, {"dose": "Al(CH3CH(CH2)CH3)3", "gases_given_off_less_taken_up": {"CH3C(CH2)CH3(g)": 7.3, "Al(CH3CH(CH2)CH3)3(g)": -5.1, "CH3CCH(g)": 0.061, "CH3CH(CH3)CH3(g)": 0.022, "C2H2(g)": 0.0081}, "left_after_its_purge": {"Al(CH3CH(CH2)CH3)*": 3.2, "CH3C(C)CH*": 2.9, "CH3C(C)CH3*": 0.74, "CH3C(CH)CH*": 0.43, "Ni*": 0.31, "CH3CC*": 0.15}, "change_in_solids": {}}]}, "simulated_window_up_to_400_°C": {"rev-vdW-DF2": "none", "r²SCAN+rVV10": "none", "optB88-vdW": "none", "RPBE": "none", "agreement": "No functional has one.", "rev-vdW-DF2, if every adsorbate crowds every other": "none", "rev-vdW-DF2, if a metal atom can join or leave the film with one halogen, as at a kink": "none", "self-limited growth, without the window's other conditions": {"rev-vdW-DF2": "50 to 250 °C", "r²SCAN+rVV10": "50 to 400 °C", "optB88-vdW": "50 to 250 °C", "RPBE": "none"}}}